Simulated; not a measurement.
{"molecule": "Bi(NMe2)", "what": "The cross section and rate for the ionisation of (dimethylamido)bismuth by electrons, with its polarisability, in the gas", "formula": "C2H6BiN", "ligands": {"NMe2": "dimethylamido"}, "about": "Each species is calculated as one molecule in vacuum, in its lowest form found. Molecules are chosen to fill series, and some have never been made.", "series": ["The ions of M(NMe2), in the gas", "The ions of BiX, in the gas", "The ions of Bi(NMe2)ₙ, in the gas"], "method": {"structure": "The lowest form found of the neutral, a triplet, from starts that the learned potential OrbMol-v2 proposed. It was relaxed in ωB97X-D3(BJ), in PySCF.", "cross_section": "The binary-encounter-Bethe (BEB) model of Kim and Rudd (Phys. Rev. A 50, 3954), a formula with no fitted constant, on the binding and kinetic energies of Hartree–Fock orbitals from PySCF 2.15.1. Those are in def2-TZVP. The level with the largest share (92%) of the orbital that ωB97X-D3(BJ)'s ion lacks is moved to ωB97M-V's vertical ionisation energy, as is any that lies above that, and the others keep Hartree–Fock's energies, which are often too deep. The rates depend strongly on those levels, so they're rougher than the peak. It's the total over all the ions that a collision gives, but leaves out excitation followed by autoionisation. Orbitals of like energies are listed together. Atoms beyond Ne have that basis uncontracted, and SBKJC core potentials, after Huo and Kim (Chem. Phys. Lett. 319, 576). Ionisation from those cores is left out.", "on_G₀W₀'s_levels": "The same sum, on ωB97X-D3(BJ)'s orbitals in that basis, with their binding energies from PySCF's G₀W₀ (density-fitted, by analytic continuation), and with no level moved. Each estimates a band of the photoelectron spectrum, without spin–orbit coupling, though beyond about 20 eV a real band often breaks up into satellites. Levels that DFT puts deeper than 40 eV only keep DFT's energies, and are marked so. A level's make-up is Löwdin's, in the free atoms' orbitals. Each spin has levels of its own, which only roughly stand for the ion's multiplets.", "dipole_and_polarisability": "ωB97M-V without its VV10 term, in PySCF, with all electrons in x2c-TZVPPall and diffuse functions. The polarisability is the electronic part alone, from the dipole in small static fields."}, "checks_against_measurements": ["On 13 measured peak cross sections of main-group molecules (etchants, CO2 and halides of Si, Ga, Ge and Sn), BEB on Hartree–Fock's levels is off by a mean of 1.54 Å² (20.6%), and it misses the limits that were set beforehand (20% in values, 50% in their differences, and 85% of those with the right sign). Its mean signed error is -9.8%, and its largest is 3.71 Å². Its differences between related molecules are 38% off, and 10 of the 11 that are clearly not zero have the right sign. On those 13, BEB on G₀W₀'s levels is off by 22.7%, and misses the limits too. On 7 more (alcohols, oxides of nitrogen and C2H2), which are too few to judge, the two are off by 12.5% and 20.6%, or 16.1% and 19.5% with a rough value for SiMe4.", "The rates, and the cross sections away from the peak, aren't checked.", "On 240 measured photoelectron bands up to 20 eV, of 50 small closed-shell molecules with no metal (matched in order), G₀W₀ is off by a mean of 0.24 eV (1.6%) and at most 1.0 eV, which passes the limit of 3% that was set beforehand. On 58 measured first bands of closed shells, many with heavy atoms, G₀W₀ is off by a mean of 0.15 eV (1.3%) and at most 0.5 eV, which passes the limit of 3% that was set beforehand. Radicals' aren't checked.", "On 16 measured polarisabilities (of hydrides, halides, three metallocenes and OsO4), ωB97M-V is off by a mean of 0.31 Å³ (3.6%), which passes the limit of 6% that was set beforehand, as do its trends. It had no case like this one, so this counts as unchecked."], "doubts": ["Some of these results are doubtful; see the notes after them."], "vertical_ionisation_energy_eV": {"ωB97M-V": 7.0, "PBE0-D3(BJ)": 6.91, "r²SCAN-D4": 6.87, "B2GP-PLYP-D3(BJ)": 7.07, "CCSD(T)": 6.9}, "Hartree–Fock_orbitals_[binding_eV,kinetic_eV,electrons]": [[7.5, 19.8, 1, "moved to the ionisation energy"], [8.3, 10.6, 1], [8.9, 37.1, 1], [10.0, 31.6, 1], [11.2, 32.0, 1], [11.7, 34.3, 1], [13.8, 34.0, 2], [14.5, 27.4, 2], [15.4, 20.7, 1], [16.1, 33.9, 2], [16.4, 25.1, 2], [16.8, 26.8, 1], [18.3, 22.4, 1], [20.3, 21.8, 1], [22.5, 36.1, 1], [23.0, 30.1, 1], [25.7, 36.9, 2], [32.0, 45.8, 2], [305.9, 436.0, 4], [422.6, 601.9, 2]], "BEB_cross_section_Å²": {"8 eV": 0.21, "10 eV": 1.01, "12 eV": 2.03, "15 eV": 3.55, "20 eV": 6.26, "30 eV": 9.94, "50 eV": 12.5, "70 eV": 12.8, "100 eV": 12.1, "200 eV": 9.23, "500 eV": 5.26, "1000 eV": 3.15}, "its_peak": {"eV": 64, "Å²": 12.8}, "BEB_rate_coefficient_for_Maxwellian_electrons_m³_per_s": {"kT = 2 eV": {"value": 1.1e-15, "with_the_methods'_highest_and_lowest_ionisation_energies": [1.1e-15, 1.2e-15]}, "kT = 3 eV": {"value": 5.9e-15, "with_the_methods'_highest_and_lowest_ionisation_energies": [5.8e-15, 6.1e-15]}, "kT = 5 eV": {"value": 2.7e-14, "with_the_methods'_highest_and_lowest_ionisation_energies": [2.7e-14, 2.7e-14]}, "kT = 10 eV": {"value": 1.1e-13, "with_the_methods'_highest_and_lowest_ionisation_energies": [1.1e-13, 1.1e-13]}}, "on_G₀W₀'s_levels": {"G₀W₀_levels_[binding_eV,kinetic_eV,electrons,make-up]": [[7.0, 21.8, 1, "70% Bi 6p, 24% N 2p"], [8.0, 10.9, 1, "97% Bi 6p"], [8.1, 35.8, 1, "63% N 2p"], [9.1, 31.5, 1, "49% N 2p, 30% Bi 6p"], [10.7, 34.5, 1, "38% N 2p, 22% Bi 6p"], [11.1, 35.3, 1, "40% N 2p, 21% Bi 6p"], [13.1, 34.2, 2, "53% C 2p, 33% H 1s"], [13.8, 28.1, 2, "59% C 2p, 38% H 1s"], [14.8, 23.0, 1, "42% C 2p, 24% Bi 6s"], [15.0, 35.2, 2, "48% C 2p, 29% N 2p"], [15.3, 26.0, 3, "50% C 2p, 25% H 1s"], [17.2, 22.5, 1, "45% Bi 6s"], [18.4, 27.2, 1, "40% Bi 6s"], [20.1, 26.1, 1, "36% Bi 6s"], [20.1, 33.9, 1, "25% H 1s, 20% C 2s"], [22.8, 38.1, 2, "48% C 2s, 32% H 1s"], [27.2, 46.5, 2, "44% N 2s, 26% C 2s"], [280.0, 435.5, 4, "99% C 1s", "DFT's"], [391.8, 601.5, 2, "100% N 1s", "DFT's"]], "BEB_cross_section_Å²": {"8 eV": 0.199, "10 eV": 1.25, "12 eV": 2.4, "15 eV": 4.11, "20 eV": 7.21, "30 eV": 11.2, "50 eV": 13.9, "70 eV": 14.1, "100 eV": 13.3, "200 eV": 10.1, "500 eV": 5.7, "1000 eV": 3.41}, "its_peak": {"eV": 62, "Å²": 14.2}, "BEB_rate_coefficient_for_Maxwellian_electrons_m³_per_s": {"kT = 2 eV": 1.3e-15, "kT = 3 eV": 6.9e-15, "kT = 5 eV": 3.1e-14, "kT = 10 eV": 1.2e-13}, "agreement": "Its first level, at 7.02 eV, is 1% above ωB97M-V's vertical ionisation energy without its spin–orbit shift. Its peak is 11% above that on Hartree–Fock's levels, and its rate at kT = 3 eV is 17% above theirs."}, "in_ωB97M-V": {"dipole_moment_D": 0.35, "mean_polarisability_Å³": 13.2}, "atoms_in_ωB97X-D3(BJ)_Å": "Bi 0.000 0.000 0.000; C -1.134 0.785 -2.764; N -1.103 1.161 -1.368; C -2.305 1.835 -0.930; H -1.961 0.097 -3.001; H -1.253 1.675 -3.398; H -0.198 0.299 -3.049; H -2.460 2.756 -1.509; H -2.223 2.115 0.123; H -3.208 1.213 -1.047", "notes_on_the_results": {"doubts": ["The singlet of Bi(NMe2) lies too close to its triplet to be sure of its spin.", "In ωB97M-V, Bi(NMe2)⁺ at the neutral's structure is a mixture of spins (⟨S²⟩ is 0.92, against 0.75 for a pure doublet), and no energy is corrected for that."]}, "run_times": ["ωB97X-D3(BJ) relaxations of a neutral species, with its vibrations, and its single points in four functionals and with spin–orbit coupling, and its ions at that structure, its Hartree–Fock orbitals and its dipole in small fields, in PySCF (10 atoms): 1,119 s on 4 vCPUs (AMD EPYC).", "ωB97X-D3(BJ) single points of a neutral and its cation, with the neutral's Hartree–Fock orbitals and G0W0 levels, in PySCF (10 atoms): 58 s on 4 vCPUs (AMD EPYC)."]}